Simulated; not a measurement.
{"series": "Ions by the loss of NO from Mo(MeCp)(CO)ₙ(NO), in the gas", "what_changes": "the number of CO ligands, n", "about": "These values are gathered from the members' own records, and the series may have further members that aren't given here. A pair of members is compared in the methods that have both. The methods disagree on it if two put it in opposite orders, each by more than any stated margin, and it's otherwise too close to tell if one is within that margin. Signs are counted likewise. A percentage is null where the mean size is within the margin. Agreement between methods doesn't show that they're right.", "quantities": [{"quantity": "the threshold at 0 K of dissociative attachment, with the electron on what is lost, in eV", "methods_and_checks": ["A threshold is the least energy that an electron has to bring for the parts at rest, with no barrier or resonance calculated, and a negative one means that the step gives out energy. Single points in PySCF, in a triple-zeta basis with diffuse functions (quadruple zeta for CCSD(T)), on ωB97X-D3(BJ) structures, with a shared spin–orbit shift and, unless the value is vertical, zero-point energy. A member may never have been made. Each ion has the lowest form that any start reached. Other isomers weren't searched for, and may lie lower. Thresholds of attachment aren't checked against measurements."], "members": [{"member": "e⁻ + Mo(MeCp)(NO) → Mo(MeCp) + NO⁻", "note": "The methods disagree on the spin of Mo(MeCp)(NO): the singlet is lower in B2GP-PLYP-D3(BJ), by up to 0.90 eV. The relaxed Mo(MeCp)(NO) is taken as the triplet in every method. ωB97M-V is 0.53 eV from CCSD(T) for this value, so the main value is unsure. Its own record has more doubts.", "ωB97M-V": 3.11, "PBE0-D3(BJ)": 3.38, "r²SCAN-D4": 3.54, "B2GP-PLYP-D3(BJ)": 3.29, "CCSD(T)": 3.64}, {"member": "e⁻ + Mo(MeCp)(CO)(NO) → Mo(MeCp)(CO) + NO⁻", "note": "The sextet of Mo(MeCp)(CO) lies too close to its doublet to be sure of its spin. In the reference determinant of B2GP-PLYP-D3(BJ), Mo(MeCp)(CO) is a mixture of spins (⟨S²⟩ is 0.92, against 0.75 for a pure doublet), which makes B2GP-PLYP-D3(BJ) less sure.", "ωB97M-V": 2.91, "PBE0-D3(BJ)": 3.15, "r²SCAN-D4": 3.45, "B2GP-PLYP-D3(BJ)": 3.87}, {"member": "e⁻ + Mo(MeCp)(CO)2(NO) → Mo(MeCp)(CO)2 + NO⁻", "ωB97M-V": 2.98, "PBE0-D3(BJ)": 3.26, "r²SCAN-D4": 3.49, "B2GP-PLYP-D3(BJ)": 3.95}], "agreement": {"margin": 0.05, "all methods": {"on_each_member's_sign": {"agree": 3, "disagree": 0}, "on_each_pair's_order": {"agree": 0, "disagree": 2, "too_close_to_tell": 1}}, "PBE0-D3(BJ) against ωB97M-V": {"on_each_member's_sign": {"agree": 3, "disagree": 0}, "on_each_pair's_order": {"agree": 3, "disagree": 0}, "mean_difference": 0.263, "mean_absolute_difference_as_percent_of_the_mean_size": 8.8, "mean_absolute_difference_in_changes_between_members_as_percent_of_their_mean_size": 20.0}, "r²SCAN-D4 against ωB97M-V": {"on_each_member's_sign": {"agree": 3, "disagree": 0}, "on_each_pair's_order": {"agree": 1, "disagree": 0, "too_close_to_tell": 2}, "mean_difference": 0.493, "mean_absolute_difference_as_percent_of_the_mean_size": 16.4, "mean_absolute_difference_in_changes_between_members_as_percent_of_their_mean_size": 55.0}, "B2GP-PLYP-D3(BJ) against ωB97M-V": {"on_each_member's_sign": {"agree": 3, "disagree": 0}, "on_each_pair's_order": {"agree": 1, "disagree": 2}, "mean_difference": 0.703, "mean_absolute_difference_as_percent_of_the_mean_size": 23.4, "mean_absolute_difference_in_changes_between_members_as_percent_of_their_mean_size": 395.0}}}, {"quantity": "the threshold at 0 K of dissociative ionisation, in eV", "methods_and_checks": ["A threshold is the least energy that an electron has to bring for the parts at rest, with no barrier or resonance calculated, and a negative one means that the step gives out energy. Single points in PySCF, in a triple-zeta basis with diffuse functions (quadruple zeta for CCSD(T)), on ωB97X-D3(BJ) structures, with a shared spin–orbit shift and, unless the value is vertical, zero-point energy. A member may never have been made. Each ion has the lowest form that any start reached. Other isomers weren't searched for, and may lie lower. The check that follows covers only the members that are marked as within it. On 16 measured thresholds of dissociative ionisation (of halomethanes, three hydrides and three carbonyls), ωB97M-V is off by a mean of 0.25 eV (2.1%), which passes the limit of 3% that was set beforehand, as do its trends."], "members": [{"member": "e⁻ + Mo(MeCp)(NO) → Mo(MeCp)⁺ + NO + 2 e⁻", "note": "The methods disagree on the spin of Mo(MeCp)(NO): the singlet is lower in B2GP-PLYP-D3(BJ), by up to 0.90 eV. The relaxed Mo(MeCp)(NO) is taken as the triplet in every method. ωB97M-V is 0.47 eV from CCSD(T) for this value, so the main value is unsure. Its own record has more doubts.", "ωB97M-V": 8.76, "PBE0-D3(BJ)": 9.15, "r²SCAN-D4": 9.55, "B2GP-PLYP-D3(BJ)": 8.77, "CCSD(T)": 9.23}, {"member": "e⁻ + Mo(MeCp)(CO)(NO) → Mo(MeCp)(CO)⁺ + NO + 2 e⁻", "note": "ωB97M-V lies 0.36 eV outside the other functionals' range for this value, so the main value is unsure. In smaller compounds of transition metals where it did so, CCSD(T) usually lay towards the others.", "ωB97M-V": 9.23, "PBE0-D3(BJ)": 9.59, "r²SCAN-D4": 10.03, "B2GP-PLYP-D3(BJ)": 10.26}, {"member": "e⁻ + Mo(MeCp)(CO)2(NO) → Mo(MeCp)(CO)2⁺ + NO + 2 e⁻", "note": "ωB97M-V lies 0.49 eV outside the other functionals' range for this value, so the main value is unsure. In smaller compounds of transition metals where it did so, CCSD(T) usually lay towards the others. The singlet of Mo(MeCp)(CO)2⁺ lies too close to its triplet to be sure of its spin.", "ωB97M-V": 9.77, "PBE0-D3(BJ)": 10.26, "r²SCAN-D4": 10.68, "B2GP-PLYP-D3(BJ)": 10.94}], "agreement": {"margin": 0.05, "all methods": {"on_each_member's_sign": {"agree": 3, "disagree": 0}, "on_each_pair's_order": {"agree": 3, "disagree": 0}}, "PBE0-D3(BJ) against ωB97M-V": {"on_each_member's_sign": {"agree": 3, "disagree": 0}, "on_each_pair's_order": {"agree": 3, "disagree": 0}, "mean_difference": 0.413, "mean_absolute_difference_as_percent_of_the_mean_size": 4.5, "mean_absolute_difference_in_changes_between_members_as_percent_of_their_mean_size": 12.9}, "r²SCAN-D4 against ωB97M-V": {"on_each_member's_sign": {"agree": 3, "disagree": 0}, "on_each_pair's_order": {"agree": 3, "disagree": 0}, "mean_difference": 0.833, "mean_absolute_difference_as_percent_of_the_mean_size": 9.0, "mean_absolute_difference_in_changes_between_members_as_percent_of_their_mean_size": 11.9}, "B2GP-PLYP-D3(BJ) against ωB97M-V": {"on_each_member's_sign": {"agree": 3, "disagree": 0}, "on_each_pair's_order": {"agree": 3, "disagree": 0}, "mean_difference": 0.737, "mean_absolute_difference_as_percent_of_the_mean_size": 8.0, "mean_absolute_difference_in_changes_between_members_as_percent_of_their_mean_size": 114.9}}}, {"quantity": "the threshold at 0 K of dissociative attachment, with the electron on what remains, in eV", "methods_and_checks": ["A threshold is the least energy that an electron has to bring for the parts at rest, with no barrier or resonance calculated, and a negative one means that the step gives out energy. Single points in PySCF, in a triple-zeta basis with diffuse functions (quadruple zeta for CCSD(T)), on ωB97X-D3(BJ) structures, with a shared spin–orbit shift and, unless the value is vertical, zero-point energy. A member may never have been made. Each ion has the lowest form that any start reached. Other isomers weren't searched for, and may lie lower. Thresholds of attachment aren't checked against measurements."], "members": [{"member": "e⁻ + Mo(MeCp)(NO) → Mo(MeCp)⁻ + NO", "note": "The methods disagree on the spin of Mo(MeCp)(NO): the singlet is lower in B2GP-PLYP-D3(BJ), by up to 0.90 eV. The relaxed Mo(MeCp)(NO) is taken as the triplet in every method. CCSD(T) is unsure, since its triples move it by 0.74 eV for this value. Its own record has more doubts.", "ωB97M-V": 2.28, "PBE0-D3(BJ)": 2.63, "r²SCAN-D4": 2.8, "B2GP-PLYP-D3(BJ)": 2.42, "CCSD(T)": 2.56}, {"member": "e⁻ + Mo(MeCp)(CO)(NO) → Mo(MeCp)(CO)⁻ + NO", "note": "The methods disagree on the spin of Mo(MeCp)(CO)⁻: the quintet is lower in ωB97M-V, by up to 0.09 eV. The relaxed Mo(MeCp)(CO)⁻ is taken as the triplet in every method. The methods disagree on the spin of Mo(MeCp)(CO)⁻: the singlet is lower in B2GP-PLYP-D3(BJ), by up to 0.07 eV. The relaxed Mo(MeCp)(CO)⁻ is taken as the triplet in every method. Its own record has more doubts.", "ωB97M-V": 2.38, "PBE0-D3(BJ)": 2.6, "r²SCAN-D4": 2.87, "B2GP-PLYP-D3(BJ)": 3.28}, {"member": "e⁻ + Mo(MeCp)(CO)2(NO) → Mo(MeCp)(CO)2⁻ + NO", "ωB97M-V": 1.66, "PBE0-D3(BJ)": 1.9, "r²SCAN-D4": 2.16, "B2GP-PLYP-D3(BJ)": 2.16}], "agreement": {"margin": 0.05, "all methods": {"on_each_member's_sign": {"agree": 3, "disagree": 0}, "on_each_pair's_order": {"agree": 2, "disagree": 0, "too_close_to_tell": 1}}, "PBE0-D3(BJ) against ωB97M-V": {"on_each_member's_sign": {"agree": 3, "disagree": 0}, "on_each_pair's_order": {"agree": 2, "disagree": 0, "too_close_to_tell": 1}, "mean_difference": 0.27, "mean_absolute_difference_as_percent_of_the_mean_size": 12.8, "mean_absolute_difference_in_changes_between_members_as_percent_of_their_mean_size": 18.1}, "r²SCAN-D4 against ωB97M-V": {"on_each_member's_sign": {"agree": 3, "disagree": 0}, "on_each_pair's_order": {"agree": 3, "disagree": 0}, "mean_difference": 0.503, "mean_absolute_difference_as_percent_of_the_mean_size": 23.9, "mean_absolute_difference_in_changes_between_members_as_percent_of_their_mean_size": 4.2}, "B2GP-PLYP-D3(BJ) against ωB97M-V": {"on_each_member's_sign": {"agree": 3, "disagree": 0}, "on_each_pair's_order": {"agree": 3, "disagree": 0}, "mean_difference": 0.513, "mean_absolute_difference_as_percent_of_the_mean_size": 24.4, "mean_absolute_difference_in_changes_between_members_as_percent_of_their_mean_size": 105.6}}}]}